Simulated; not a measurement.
{"formula": "ScNi4Ga2", "space_group": "Fmmm", "property": "Bader charges", "method": {"name": "r²SCAN, with Bader's analysis of the density", "program": "our DFT code", "known_error": "In our tests on over 100 crystals, our DFT code's and VASP's mean charges of an element differed by 0.01 e in the median, and by about 0.3 e at most, in perchlorates, where our DFT code's match a calculation with all the electrons."}, "notes": ["Sites are numbered by element in the order of the structure's list, and are given only where an element's atoms differ by 0.05 e or more.", "A Bader charge is not an oxidation state: in a salt it's usually smaller, and in an alloy it also counts how the atoms share the space.", "Our own script averages the atoms' charges, and gives any maximum of the density on a bond between two like atoms of a non-metal or metalloid to those atoms.", "Electrons between the atoms, as in an electride, count as an atom's unless the density has a maximum there."], "structure": {"cell": {"a": 4.874, "b": 8.215, "c": 9.035}, "sites": [["Sc", "4a", 0, 0, 0], ["Ni", "8f", 0.25, 0.25, 0.25], ["Ni", "8h", 0, 0.3025, 0], ["Ga", "8i", 0, 0, 0.3154]], "relaxed_in": "r²SCAN", "starting_structure": "a calculated one from the Alexandria database"}, "values": {"mean_charges_e": {"Sc": 1.56, "Ni": -0.38, "Ga": -0.01}, "charges_of_unlike_sites_e": {"Ni1": -0.28, "Ni2": -0.49}, "mean_basin_volumes_Å3": {"Sc": 10.6, "Ni": 13.1, "Ga": 13.8}}, "ground_state": {"method": "r²SCAN", "program": "our DFT code", "energy_above_hull_meV_per_atom": 95, "magnetic_order": "none"}, "run_times": {"this_property": ["Our DFT code, r²SCAN single point with Bader charges (7 atoms, 1,024 k-points): 64 s on 4 vCPUs (Intel Xeon)."]}}